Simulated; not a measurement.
{"formula": "MnVTe4", "space_group": "P2/m", "property": "one free layer's structure and bands, and the energy to peel it off the crystal", "method": {"name": "r²SCAN+rVV10", "program": "dft", "known_error": "Layers with moments or a Hubbard U are all but untested against measurement, and in our tests of r²SCAN+rVV10 on others its exfoliation energies lay within the wide scatter of measurements for three crystals and 35% under the one measurement for a fourth, and of gapless layers only graphene has been compared, whose work function it put 0.3 eV too low."}, "notes": ["Energies are for each Å² that the layer has in the crystal.", "The layer's values leave out spin–orbit coupling.", "The free layer keeps the order of spins that it has within the crystal, and no other was tried.", "r²SCAN can give a metal moments that the real one lacks, so the layer's may be false, and so may the bands that it has with them.", "The shortest contact between the crystal's layers is Te–Te.", "The layer was relaxed with about 14 Å of vacuum between its images, keeping its symmetry, and wasn't tested for distortions or unstable vibrations. Its cell is converged to about 0.3% by its stress, with any steps made between relaxations in fixed cells.", "The space group and the ground state are the bulk crystal's, as are the sizes of the errors in the later notes, though their warnings about the method hold for the layer too.", "The remaining notes are on the crystal's structure and ground state.", "r²SCAN+rVV10 can give a metal moments that are too large, or that the real one lacks, and can choose the wrong order."], "values": {"exfoliation_energy_meV_per_Å2": 23.9, "exfoliation_energy_meV_per_atom": 101, "layer_band_gap_eV": 0.0, "layer_states_at_fermi_level_per_eV_per_atom": 0.3, "layer_work_function_eV": 5.1, "layer_magnetic_order": "ferromagnetic", "layer_net_moment_μB_per_formula_unit": 4.47, "layer_thickness_between_outermost_nuclei_Å": 3.3, "layer_strain_when_freed_percent": {"least": -2.4, "greatest": -2.3}, "layer_spacing_in_the_crystal_Å": 6.23, "shortest_contact_between_layers_Å": 3.73}, "structure": {"free_layer": {"layer_group_in_its_standard_setting": "p2/m11", "cell": {"a": 3.662, "b": 6.576, "gamma": 90.0}, "columns": ["element", "x", "y", "height_Å", "moment_within_its_sphere_μB"], "atoms": [["Mn", 0.0, 0.0, 0.0, 3.48], ["V", 0.5, 0.5, 0.0, 1.72], ["Te", 0.0, 0.3284, -1.648, -0.18], ["Te", 0.5, 0.8352, -1.626, -0.15], ["Te", 0.5, 0.1648, 1.626, -0.15], ["Te", 0.0, 0.6716, 1.648, -0.18]], "relaxed_in": "r²SCAN+rVV10"}, "bulk_crystal": {"cell": {"a": 6.236, "b": 3.75, "c": 6.739, "beta": 91.16}, "sites": [["Mn", "1a", 0, 0, 0], ["V", "1f", 0, 0.5, 0.5], ["Te", "2m", 0.2564, 0, 0.3348], ["Te", "2n", 0.2478, 0.5, 0.8369]], "relaxed_in": "r²SCAN+rVV10", "starting_structure": "a calculated one from the Alexandria database"}}, "ground_state": {"method": "r²SCAN+rVV10", "program": "dft", "energy_above_hull_meV_per_atom": 40, "magnetic_order": "ferromagnetic"}, "run_times": {"this_property": ["r²SCAN+rVV10 single point, 11 runs (6 atoms, spin-polarised): from 12 s (135 k-points, cell with vacuum) to 99 s (1,485 k-points) on 16 vCPUs (AMD EPYC), summing to 8.2 min.", "r²SCAN+rVV10 relaxation in a fixed cell, 5 runs (6 atoms, 135 k-points, spin-polarised, cell with vacuum): from 18 s (4 steps) to 23 s (5 steps) on 16 vCPUs (AMD EPYC), summing to 1.7 min.", "r²SCAN+rVV10 single point with band energies (6 atoms, 135 k-points, bands at 176 k-points, spin-polarised, cell with vacuum): 26 s on 16 vCPUs (AMD EPYC).", "Together these used 2.8 vCPU-hours."]}}